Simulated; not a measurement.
{"reaction": "[TaO(OH)₃(H₂O)₂] + HF ⇌ [TaF(OH)₄(H₂O)] + H₂O", "what": "Exchange of hydroxide, oxide or water for HF, to give Ta(V) with 1 × fluoride, at a net charge of 0", "ligand": {"name": "fluoride", "as_a_neutral_molecule": "HF", "SMILES_without_its_movable_protons,_and_with_its_donors_numbered": "[F-:1]"}, "about": "An equilibrium in water at 25 °C and infinite dilution, of the sort that decides what wet etches, cleans and polishes dissolve and keep in solution. A complex here has one central atom, and is given in its lowest form found, with whatever number of bound waters that has. Ions and ligands are crossed to fill series, so many of these species would really precipitate, polymerise or react further, or form too slowly to be seen, and none of that is considered.", "series": ["Exchange of hydroxide, oxide or water for HF, to give M(V) with 1 × fluoride, at a net charge of 0", "Exchange of hydroxide, oxide or water for L, with a charge of 0, to give Ta(V) with 1 × L, at a net charge of 0", "Exchange of hydroxide, oxide or water for HF, to give Ta(V) with n × fluoride, at a net charge of 0", "Exchange of hydroxide, oxide or water for HF, to give Ta(V) with 1 × fluoride, at a net charge of q"], "method": {"solvent": "There are two models of the water, both inside a continuum. The fuller one gives each solute 12 explicit outer waters, beyond any that are bound to its centre. The other has no outer waters. The continuum has no hydrogen bonds, and hydrates small or highly charged ions too weakly, so without outer waters a reaction that neutralises charge is often too favourable by many powers of ten.", "structures": "The learned potential OrbMol-v2, with a cheap continuum and corrections from DFT, searched the number of bound waters, the donors, the protons' places, the shape and the conformation. The lowest forms were then relaxed in B3LYP-D4 by PySCF, in C-PCM water with SMD's radii, with def2-SVP on H to F, def2-TZVP on heavier atoms (less the main groups' f functions), and diffuse functions on N, chalcogens and halogens. They were ranked by their free energy in ωB97M-V, the main method, less 8 kJ/mol for each bound water, which is our estimate of its gain from outer waters. The lowest was given outer waters, as were any close second and any likely form with one or two more bound waters, which may last only among outer ones. The lowest of those was then taken, by that method and the potential's vibrations, or by DFT's own where those were in doubt. It's used in every method. The model with no outer waters uses the form from which that cluster was begun, which needn't be its own lowest. Except under its clusters, a species is described below as it is with no outer waters.", "outer_waters": "The learned potential searched about 250 arrangements of the outer waters on that form, and B3LYP-D4 relaxed the whole of the likeliest cluster in which the solute keeps its protons and ligands. Its vibrations are from one-sided differences of DFT's forces, less the potential's estimate of their anharmonic error. A solute X has the chemical potential of X(H₂O)₁₂, less that of (H₂O)₁₂ at a twelfth of the liquid's concentration. One minimum so stands for the liquid's many arrangements. Bound waters may come off as it relaxes, which leaves more than 12 outer ones, and those further ones are subtracted at water's own chemical potential. The solute's conformation isn't searched again among the waters, so it may keep an inner hydrogen bond that they would really open. A free ligand, or an ion with only water's ligands, usually has the mean of two or three independent searches. Any CCSD(T) value with outer waters is ωB97M-V's, plus what CCSD(T) changes in the reaction without them, in which each proton is for this counted as H₃O⁺ less H₂O. There is none if a species has another form among the waters.", "free_energies": "All methods share the terms for nuclear motion: a rigid rotor with B3LYP-D4's unscaled harmonic vibrations, from differences of its forces, with Grimme's free-rotor entropy for modes under about 100 cm⁻¹. Small imaginary wavenumbers, which waters' nearly free turns often give, count as real. The terms include the spin's multiplicity and the symmetry number, which for a complex and its clusters is that of its donors on the nearest ideal polyhedron, halved if it's chiral and its ligand isn't. A linear complex has the whole molecule's, if that is larger. Other forms, conformers and orbital degeneracy aren't counted. Solutes are at 1 mol/L, and water is the pure liquid.", "stand_ins": "So it searched again, with a closed-shell element standing in for the centre, for the outer waters of [TaO(OH)₃(H₂O)₂], and for the outer waters of [TaF(OH)₄(H₂O)]. DFT relaxed both results with the real element, and the second was taken if it was clearly lower or a new form.", "energies": "Final energies are single points by PySCF, in the def2-TZVPD basis with density fitting, in SMD's continuum of water at 25 °C, with SMD18's radii for Br and I and at least 2 Å for each metal. Elements past Kr have def2's scalar-relativistic core potentials, and there is no other relativity, no spin–orbit coupling and no counterpoise correction. The second continuum is C-PCM, with 1.2 times the van der Waals radii (1.32 Å for H, and at least 2.4 Å for metals) and no surface tensions. The values in a vacuum are on the same structures. There most ions with two or more negative charges don't bind their last electrons, which only the basis holds in. CCSD(T) is a composite estimate of its basis limit in a vacuum, with ωB97M-V's solvation energy added: Hartree–Fock in quadruple zeta, MP2's correlation extrapolated from triple and quadruple zeta (both by PySCF), and Psi4's DLPNO-CCSD(T) less its local MP2 in triple zeta, with its normal cut-offs, but for a tight one on pairs and looser ones on triples. The bases are jun-cc-pV(n+d)Z for H, B to F and Al to Cl, cc-pwCVnZ for the d block, and aug-cc-pwCVnZ less its highest diffuse shell for the heavier p block, with core potentials from Cu on. The d block's outer cores and the heavier p block's d shells are correlated, and other cores are frozen. On 14 small reactions of ours, the local approximation was 0.014 eV (0.6% of their mean size) from canonical CCSD(T) on average, and at most 0.04 eV (3%), and bound every complex a little too weakly. The local approximation can err more for a metal's oxo ions than for other species. On seven such reactions it was within 0.04 eV of canonical CCSD(T) for four, and off by 1.0, 2.2 and 2.3 powers of ten for the rest, the last being for HMnO₄'s pKa with no outer waters, which it puts at −2.0 against the canonical −4.3 (about 50% off).", "water": "With outer waters, a water molecule's chemical potential is the step from (H₂O)₁₂ to (H₂O)₁₃, by the means of about 16 searches of each. Without them, it's that of one molecule in the continuum, at 55.34 mol/L.", "properties": "Charges, spins and Wiberg's bond orders are of ωB97M-V's orbitals in SMD, in intrinsic atomic orbitals that are built on the free atoms' Hartree–Fock orbitals. The frontier levels are that calculation's too, where the lowest empty one is often a diffuse state, and the dipole is about the centre of mass.", "tests": "Of 464 species that were searched again with twice the starts, 13 came out over 14 kJ/mol lower with outer waters, which is 2.5 powers of ten in a constant, and 13 as much higher. The largest fall was 25 kJ/mol. Of 925 searches of outer waters on ions that had several, 1 ended over 25 kJ/mol above their middle one, or the lower of two. Such a stray is left out, but wouldn't be noticed in a complex with a ligand, which nearly always has only one. In 189 reactions with no outer waters, ωB97M-V/def2-QZVPPD was 2.9 kJ/mol from the main method on average (4.2% of their free energies' mean size). In 189 reactions with no outer waters, ωB97M-V by Psi4 was 0.9 kJ/mol from the main method on average (1.3% of their free energies' mean size).", "runs": "The runs below include those on rival forms, whose warnings needn't apply to the forms that are used."}, "results": [{"model": "with 12 outer waters", "equation": "[TaO(OH)₃(H₂O)₂] + HF ⇌ [TaF(OH)₄(H₂O)] + H₂O", "known_error": "We found too few measured constants of this sort to check it. As a rough guide, this is the check of our binding constants. Against 553 binding constants that were measured, or follow from measured constants, ωB97M-V's values with 12 outer waters were 2.5 powers of ten off on average (50% of their mean size), with a mean error of +1.8.", "scatter": "Independent searches of one solute's outer waters scatter by about 6 kJ/mol, which here is a standard deviation of about 1.4 in the value.", "log₁₀ K of exchange": {"ωB97M-V": 6.5, "PBE0-D3(BJ)": 6.1, "r²SCAN-D4": 6.0}}, {"model": "with no outer waters", "equation": "[TaO(OH)₃(H₂O)₂] + HF ⇌ [TaF(OH)₄(H₂O)] + H₂O", "known_error": "We found too few measured constants of this sort to check it. As a rough guide, this is the check of our binding constants. Against 553 binding constants that were measured, or follow from measured constants, ωB97M-V's values with no outer waters were 9.3 powers of ten off on average (185% of their mean size), with a mean error of +9.3.", "log₁₀ K of exchange": {"ωB97M-V": 11.1, "PBE0-D3(BJ)": 10.5, "r²SCAN-D4": 11.5, "LC-ωPBE-D3(BJ)": 11.8}, "in_another_continuum": {"ωB97M-V in C-PCM": 12.4}}], "free_energy's_parts_kJ_per_mol": {"ωB97M-V energy in a vacuum": -145.3, "ωB97M-V SMD solvation": 75.1, "B3LYP-D4 nuclear motion, with spin and symmetry": 7.0, "total with no outer waters": -63.2, "ωB97M-V change to the model with outer waters": 26.0, "total with 12 outer waters": -37.2}, "species": [{"species": "[TaO(OH)₃(H₂O)₂]", "spin": "singlet", "coordination_number": 6, "shape": "distorted octahedral", "opposite_each_other": ["H₂O and O", "H₂O and OH", "OH and OH"], "bonds_to_the_centre": [{"donor": "O", "B3LYP-D4_lengths_Å": [1.771], "ωB97M-V_bond_orders": [1.7]}, {"donor": "OH", "B3LYP-D4_lengths_Å": [1.96, 1.98, 1.981], "ωB97M-V_bond_orders": [0.83, 0.78, 0.77]}, {"donor": "H₂O", "B3LYP-D4_lengths_Å": [2.268, 2.445], "ωB97M-V_bond_orders": [0.3, 0.19]}], "ωB97M-V_charges_e": {"Ta": 1.89, "OH, on average": -0.46, "H₂O, on average": 0.16, "O": -0.81}, "most_positive_proton": {"on": "O", "ωB97M-V_charge_e": 0.441, "B3LYP-D4_bond_length_Å": 0.971}, "ωB97M-V_levels_eV": {"highest filled": -10.552, "lowest empty": 0.612}, "ωB97M-V_dipole_D": 18.75, "ωB97M-V_SMD_solvation_energy_kJ_per_mol": -246.6, "CCSD_T1_diagnostic": 0.0189, "B3LYP-D4_zero_point_energy_kJ_per_mol": 237.2, "symmetry_number": 1, "searched": {"relaxations by the learned potential": 264, "constitutions ranked by DFT": 14, "forms that DFT began to relax": 7}, "other_forms": [{"form": "[Ta(OH)₅(H₂O)]", "spin": "singlet", "shape": "octahedral", "donors": {"OH": 5, "H₂O": 1}, "free_energy_above_it_with_no_outer_waters_kJ_per_mol": {"ωB97M-V": -6.3, "PBE0-D3(BJ)": -4.6, "r²SCAN-D4": -7.1, "LC-ωPBE-D3(BJ)": -8.1}}, {"form": "[Ta(OH)₅]", "spin": "singlet", "shape": "trigonal bipyramidal", "donors": {"OH": 5}, "free_energy_above_it_with_no_outer_waters_kJ_per_mol": {"ωB97M-V": 4.1, "PBE0-D3(BJ)": -0.4, "r²SCAN-D4": 3.8, "LC-ωPBE-D3(BJ)": -0.5}}], "forms_compared_with_outer_waters": {"about": "Each is from its own search, and as DFT left it. Their free energies are by ωB97M-V and the learned potential's vibrations, and are unsure by about 10 kJ/mol. ", "forms": [{"form": "[TaO(OH)₃(H₂O)₂]", "spin": "singlet", "shape": "octahedral", "donors": {"OH": 3, "H₂O": 2, "O": 1}, "free_energy_kJ_per_mol": 0}, {"form": "[Ta(OH)₅(H₂O)]", "spin": "singlet", "shape": "octahedral", "donors": {"OH": 5, "H₂O": 1}, "free_energy_kJ_per_mol": 1}]}, "its_clusters_with_outer_waters": [{"hydrogen_bonds_given_to_the_outer_waters": 6, "hydrogen_bonds_taken_from_them": 4, "ωB97M-V_charge_on_them_e": 0.1, "B3LYP-D4_bonds_to_the_centre_Å": {"O": [1.796], "OH": [1.96, 1.962, 2.007], "H₂O": [2.196, 2.381]}, "ωB97M-V_chemical_potential_less_that_with_no_outer_waters_kJ_per_mol": -24.8}, {"hydrogen_bonds_given_to_the_outer_waters": 7, "hydrogen_bonds_taken_from_them": 6, "ωB97M-V_charge_on_them_e": 0.1, "B3LYP-D4_bonds_to_the_centre_Å": {"O": [1.787], "OH": [1.928, 1.988, 2.009], "H₂O": [2.242, 2.423]}, "ωB97M-V_chemical_potential_less_that_with_no_outer_waters_kJ_per_mol": -14.5}]}, {"species": "HF", "spin": "singlet", "most_positive_proton": {"on": "F", "ωB97M-V_charge_e": 0.511, "B3LYP-D4_bond_length_Å": 0.936}, "ωB97M-V_most_negative_donor's_charge_e": -0.51, "ωB97M-V_levels_eV": {"highest filled": -14.327, "lowest empty": 2.126}, "ωB97M-V_dipole_D": 2.17, "ωB97M-V_SMD_solvation_energy_kJ_per_mol": -17.9, "CCSD_T1_diagnostic": 0.01, "B3LYP-D4_zero_point_energy_kJ_per_mol": 23.4, "symmetry_number": 1, "searched": {"relaxations by the learned potential": 88, "constitutions ranked by DFT": 1, "forms that DFT began to relax": 1}, "its_clusters_with_outer_waters": [{"hydrogen_bonds_given_to_the_outer_waters": 1, "hydrogen_bonds_taken_from_them": 2, "ωB97M-V_charge_on_them_e": 0.17, "ωB97M-V_chemical_potential_less_that_with_no_outer_waters_kJ_per_mol": -12.1}, {"hydrogen_bonds_given_to_the_outer_waters": 1, "hydrogen_bonds_taken_from_them": 1, "ωB97M-V_charge_on_them_e": 0.16, "ωB97M-V_chemical_potential_less_that_with_no_outer_waters_kJ_per_mol": -9.1}, {"hydrogen_bonds_given_to_the_outer_waters": 1, "hydrogen_bonds_taken_from_them": 2, "ωB97M-V_charge_on_them_e": 0.17, "ωB97M-V_chemical_potential_less_that_with_no_outer_waters_kJ_per_mol": -8.6}]}, {"species": "[TaF(OH)₄(H₂O)]", "spin": "singlet", "coordination_number": 6, "shape": "octahedral", "opposite_each_other": ["F and OH", "H₂O and OH", "OH and OH"], "bonds_to_the_centre": [{"donor": "F", "B3LYP-D4_lengths_Å": [1.973], "ωB97M-V_bond_orders": [0.61]}, {"donor": "OH", "B3LYP-D4_lengths_Å": [1.927, 1.937, 1.948, 1.957], "ωB97M-V_bond_orders": [0.92, 0.89, 0.86, 0.85]}, {"donor": "H₂O", "B3LYP-D4_lengths_Å": [2.288], "ωB97M-V_bond_orders": [0.29]}], "ωB97M-V_charges_e": {"Ta": 2.03, "F": -0.58, "OH, on average": -0.41, "H₂O": 0.19}, "most_positive_proton": {"on": "O", "ωB97M-V_charge_e": 0.442, "B3LYP-D4_bond_length_Å": 0.972}, "ωB97M-V_levels_eV": {"highest filled": -11.158, "lowest empty": 0.691}, "ωB97M-V_dipole_D": 10.63, "ωB97M-V_SMD_solvation_energy_kJ_per_mol": -158.7, "CCSD_T1_diagnostic": 0.0178, "B3LYP-D4_zero_point_energy_kJ_per_mol": 204.1, "symmetry_number": 1, "searched": {"relaxations by the learned potential": 264, "constitutions ranked by DFT": 15, "forms that DFT began to relax": 9}, "other_forms": [{"form": "[TaOF(OH)₂(H₂O)₂]", "spin": "singlet", "shape": "octahedral", "donors": {"F": 1, "H₂O": 2, "OH": 2, "O": 1}, "free_energy_above_it_with_no_outer_waters_kJ_per_mol": {"ωB97M-V": 6.8, "PBE0-D3(BJ)": 5.8, "r²SCAN-D4": 7.5, "LC-ωPBE-D3(BJ)": 9.6}}, {"form": "[TaF(OH)₄]", "spin": "singlet", "shape": "trigonal bipyramidal", "donors": {"F": 1, "OH": 4}, "free_energy_above_it_with_no_outer_waters_kJ_per_mol": {"ωB97M-V": 16.2, "PBE0-D3(BJ)": 11.2, "r²SCAN-D4": 18.4, "LC-ωPBE-D3(BJ)": 13.5}}], "B3LYP-D4_harmonic_wavenumbers_cm⁻¹": "101 104 106 148 171 192 211 223 236 247 273 284 290 304 369 393 488 498 519 526 576 587 618 665 712 804 1636 3744 3803 3812 3821 3833 3837", "B3LYP-D4_atoms_Å": "Ta 0.000 0.000 0.000; F -0.731 1.782 -0.431; O -1.597 -0.780 -0.799; O 0.597 -1.790 0.521; O 1.168 0.748 1.352; O 1.134 0.158 -1.550; O -1.434 0.079 1.781; H -2.257 -1.372 -0.413; H 0.177 -2.584 0.159; H 1.138 0.779 2.318; H 1.758 -0.538 -1.808; H -2.225 -0.486 1.792; H -1.081 0.082 2.686", "forms_compared_with_outer_waters": {"about": "Each is from its own search, and as DFT left it. Their free energies are by ωB97M-V and the learned potential's vibrations, and are unsure by about 10 kJ/mol. ", "forms": [{"form": "[TaF(OH)₄(H₂O)]", "spin": "singlet", "shape": "octahedral", "donors": {"F": 1, "OH": 4, "H₂O": 1}, "free_energy_kJ_per_mol": 0}, {"form": "[TaOF(OH)₂(H₂O)₂]", "spin": "singlet", "shape": "octahedral", "donors": {"F": 1, "H₂O": 2, "OH": 2, "O": 1}, "free_energy_kJ_per_mol": 1}]}, "its_clusters_with_outer_waters": [{"hydrogen_bonds_given_to_the_outer_waters": 6, "hydrogen_bonds_taken_from_them": 5, "ωB97M-V_charge_on_them_e": 0.11, "B3LYP-D4_bonds_to_the_centre_Å": {"F": [1.956], "OH": [1.888, 1.959, 1.982, 1.99], "H₂O": [2.275]}, "ωB97M-V_chemical_potential_less_that_with_no_outer_waters_kJ_per_mol": -12.6}], "the_first_cluster's_B3LYP-D4_atoms_Å": "Ta 0.000 0.000 0.000; F -0.856 1.403 -1.060; O -1.669 -1.022 -0.313; O 0.437 -1.391 1.355; O 1.379 1.171 0.753; O 1.073 -0.655 -1.408; O -1.226 0.931 1.675; H -1.812 -1.869 0.156; H -0.227 -2.110 1.481; H 1.328 1.625 1.618; H 2.013 -0.995 -1.435; H -1.775 0.260 2.191; H -0.670 1.391 2.355; O 2.485 -3.144 0.820; H 2.936 -2.804 0.019; H 1.782 -2.471 0.992; O 3.929 -1.622 2.768; H 3.550 -2.288 2.155; H 3.139 -1.284 3.246; O -4.147 0.121 -0.469; H -3.243 -0.280 -0.496; H -3.993 1.007 -0.070; O 3.567 -1.533 -1.230; H 4.182 -1.520 -1.979; H 3.885 -0.848 -0.578; O 0.531 -5.039 0.328; H 0.712 -5.838 0.846; H 1.308 -4.447 0.484; O -1.444 -3.377 1.212; H -1.895 -3.707 2.003; H -0.810 -4.085 0.930; O -3.374 2.521 0.783; H -3.901 2.746 1.564; H -2.582 2.061 1.137; O -2.623 -0.801 3.087; H -2.909 -0.380 3.912; H -3.463 -1.042 2.613; O 1.464 -0.676 3.757; H 1.054 -1.208 4.455; H 1.034 -0.972 2.910; O 4.039 0.265 0.707; H 4.067 -0.344 1.483; H 3.123 0.626 0.717; O -4.832 -1.450 1.646; H -5.671 -1.159 2.035; H -4.690 -0.860 0.859; O 0.668 1.884 3.339; H 0.692 2.536 4.055; H 0.983 1.022 3.710"}], "run_times": ["a search by a learned potential (OrbMol-v2, with a cheap continuum), with single points by B3LYP-D4 in C-PCM water in PySCF, 4 runs (2 to 16 atoms): 18 to 153 s each on 8 vCPUs (AMD EPYC, Intel Xeon).", "relaxation of the likeliest forms by B3LYP-D4 in C-PCM water, in PySCF, 3 runs (13 to 16 atoms): 112 to 387 s each on 8 vCPUs (AMD EPYC).", "a search by a learned potential (OrbMol-v2, with a cheap continuum), with single points and forces by B3LYP-D4 in C-PCM water in PySCF, 2 runs (19 to 20 atoms): 169 to 181 s each on 8 vCPUs (AMD EPYC).", "relaxation of the likeliest forms by B3LYP-D4 in C-PCM water, in PySCF, 3 runs (2 to 11 atoms): 16 to 43 s each on 4 vCPUs (AMD EPYC, Intel Xeon).", "vibrations by B3LYP-D4 in C-PCM water, in PySCF, 4 runs (2 to 11 atoms): 5 to 230 s each on 4 vCPUs (AMD EPYC, Intel Xeon).", "def2-TZVPD single points in PySCF, in four functionals in SMD water, and in ωB97M-V also in C-PCM and a vacuum, 13 runs (2 to 16 atoms): 9 to 331 s each on 4 vCPUs (AMD EPYC, Intel Xeon).", "vibrations by B3LYP-D4 in C-PCM water, in PySCF, 4 runs (13 to 14 atoms): 131 to 236 s each on 16 vCPUs (AMD EPYC, Intel Xeon).", "a search for forms with more bound waters by a learned potential (OrbMol-v2, with a cheap continuum), with single points by B3LYP-D4 in C-PCM water in PySCF, 2 runs (16 to 17 atoms): 29 to 41 s each on 8 vCPUs (AMD EPYC, Intel Xeon).", "a search of outer waters by a learned potential (OrbMol-v2, with a cheap continuum), 9 runs (38 to 50 atoms): 374 to 1,056 s each on 32 vCPUs (AMD EPYC, Intel Xeon).", "relaxation with outer waters by B3LYP-D4 in C-PCM water, in PySCF, 15 runs (38 to 50 atoms): 313 to 1,155 s each on 16 vCPUs (AMD EPYC, Intel Xeon).", "a search of outer waters by a learned potential (OrbMol-v2, with a cheap continuum), with a closed-shell stand-in for the centre, 6 runs (49 to 50 atoms): 758 to 1,269 s each on 32 vCPUs (AMD EPYC, Intel Xeon).", "def2-TZVPD single points in PySCF, in three functionals in SMD water, 6 runs (49 to 50 atoms): 869 to 1,197 s each on 16 vCPUs (AMD EPYC).", "vibrations with outer waters by B3LYP-D4 in C-PCM water, in PySCF, 9 runs (38 to 50 atoms): 856 to 2,136 s each on 32 vCPUs (AMD EPYC, Intel Xeon).", "def2-TZVPD single points in PySCF, in three functionals in SMD water, 3 runs (38 atoms): 551 to 857 s each on 8 vCPUs (AMD EPYC, Intel Xeon)."]}